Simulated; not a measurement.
{"formula": "MgMoO4", "space_group": "C2/m", "property": "point defect", "of": {"defect": "interstitial Mg"}, "method": {"name": "HSE06 supercell at one k-point, with the atoms held where r²SCAN left them after a search in PBEsol, and corrected for its size", "program": "VASP 6.6.1, with our DFT code for the band gap and the permittivities, and pydefect 0.10.1 for the correction", "known_error": "This sort of defect wasn't checked systematically, but donors' levels deeper than 0.1 eV were 0.3 eV from measured ones on average, and anion vacancies' 0.5 eV."}, "notes": ["Charges from +2 to −2 were calculated, in a supercell of 96 atoms whose images lie 10.6 Å apart. There, at one mean-value k-point, away from Γ, VASP relaxed 14 defect structures with PBEsol, and then, with r²SCAN, the best at each charge that the defect held. A relaxation stops, often at its first step in the second functional, once it is predicted to gain under 4 meV more in the first or 8 meV in the second, and that gain is counted. One that runs out of steps may have up to 50 meV left. The size correction (after Kumagai and Oba) uses a static permittivity of 6.8 to 7.3 by axis.", "Only its likeliest places were calculated, so a lower one may have been missed.", "The remaining notes are on the crystal's structure and ground state.", "In a wide-gap oxide of Ti, V, Nb, Ta, Mo or W, the gap in r²SCAN is typically 0 to 15% below the measured edge of absorption, by our tests."], "caution": "Some of these results are doubtful; see the notes after them.", "values": {"stable_charges": null, "transition_levels": null}, "structure": {"cell": {"a": 10.289, "b": 9.276, "c": 7.042, "beta": 107.12}, "sites": [["Mg", "4g", 0, 0.1793, 0], ["Mg", "4i", 0.201, 0, 0.3579], ["Mo", "4h", 0, 0.2496, 0.5], ["Mo", "4i", 0.2697, 0, 0.905], ["O", "4i", 0.1407, 0, 0.0392], ["O", "4i", 0.1995, 0, 0.6453], ["O", "8j", 0.0417, 0.1527, 0.3037], ["O", "8j", 0.1343, 0.3441, 0.0282], ["O", "8j", 0.1419, 0.3555, 0.6084]], "relaxed_in": "r²SCAN", "starting_structure": "a measured one from the Crystallography Open Database"}, "ground_state": {"method": "r²SCAN", "program": "our DFT code", "energy_above_hull_meV_per_atom": 0, "magnetic_order": "none"}, "notes_on_the_results": {"notes": ["VASP then ran HSE06 on four of the defect's structures and on the perfect cell, with the atoms held. Those are the states that were stable in r²SCAN or might become so, and the hybrid hasn't tested any other charge. The valence-band top is the perfect cell's highest level, moved by r²SCAN's step from its k-point to the true top, and the gap of 5.2 eV is HSE06's by our DFT code.", "Its levels in HSE06 aren't settled, since not every run finished soundly.", "Counting from the valence-band top, the study from r²SCAN's energies, in the same gap, has (+2/+1) at 3.25 eV; (+1/−1) at 4.39 eV. Not all of that study's levels are settled.", "These further numbers aren't settled. By HSE06's own states, at +2, +1 and −1, (+2/+1) lies 1.87 eV below the conduction-band bottom, and (+1/−1) lies 0.95 eV below the conduction-band bottom."]}, "run_times": {"this_property": ["Our DFT code, r²SCAN single point (24 atoms, 36 k-points): 21 s on 4 vCPUs (Intel Xeon Platinum 8259CL).", "Our DFT code, HSE06 single point with band energies (24 atoms, 18 k-points, bands at 5 k-points): 87 s on 16 vCPUs (AMD EPYC).", "Our DFT code, r²SCAN single point with band energies (24 atoms, 75 k-points, bands at 4 k-points): 7 s on 16 vCPUs (AMD EPYC).", "Our DFT code, r²SCAN DFPT Γ-point phonons, permittivity and Born charges with their ground state (24 atoms, 36 k-points, further k-points of its own for the field's response): 3.5 min on 4 vCPUs (Intel Xeon Platinum 8375C).", "pydefect, finite-size charge corrections, 18 runs: 2 to 5 s each on 4 vCPUs, summing to 48 s.", "Its runs, timed or not, include those on the perfect crystal, and the semilocal search for the defect's structures."]}}